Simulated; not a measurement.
{"formula": "BaLa5In3", "space_group": "P-62m", "property": "Bader charges", "method": {"name": "r²SCAN, with Bader's analysis of the density", "program": "our DFT code", "known_error": "In our tests on over 100 crystals, our DFT code's and VASP's mean charges of an element differed by 0.01 e in the median, and by about 0.3 e at most, in perchlorates, where our DFT code's match a calculation with all the electrons."}, "notes": ["Sites are numbered by element in the order of the structure's list, and are given only where an element's atoms differ by 0.05 e or more.", "A Bader charge is not an oxidation state: in a salt it's usually smaller, and in an alloy it also counts how the atoms share the space.", "Our own script averages the atoms' charges, and gives any maximum of the density on a bond between two like atoms of a non-metal or metalloid to those atoms.", "Electrons between the atoms, as in an electride, count as an atom's unless the density has a maximum there."], "caution": "The crystal's structure or ground state is in some doubt; see the notes after the results.", "values": {"mean_charges_e": {"Ba": 0.85, "La": 0.93, "In": -1.84}, "charges_of_unlike_sites_e": {"La1": 1.04, "La2": 0.99, "La3": 0.81}, "mean_basin_volumes_Å3": {"Ba": 30.1, "La": 29.5, "In": 43.6}}, "structure": {"cell": {"a": 9.929, "c": 7.222}, "sites": [["Ba", "2e", 0, 0, 0.249], ["La", "3f", 0.3432, 0, 0], ["La", "3g", 0.6735, 0, 0.5], ["La", "4h", "1/3", "2/3", 0.2728], ["In", "3f", 0.6674, 0, 0], ["In", "3g", 0.345, 0, 0.5]], "relaxed_in": "r²SCAN", "starting_structure": "a calculated one from the Alexandria database"}, "ground_state": {"method": "r²SCAN", "program": "our DFT code", "energy_above_hull_meV_per_atom": 25, "magnetic_order": "ferromagnetic"}, "notes_on_the_results": {"notes": ["The remaining notes are on the crystal's structure and ground state.", "The crystal's relaxation began in space group P6_3/mcm with 18 atoms in the primitive cell, and didn't keep that symmetry.", "DFT often gives a metal weak moments that the real one lacks, so this one's may not be real."]}, "run_times": {"this_property": ["Our DFT code, r²SCAN single point with Bader charges (36 atoms, 100 k-points, spin-polarised): 3.6 min on 16 vCPUs (AMD EPYC)."]}}